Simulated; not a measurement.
{"formula": "SrPbCdO2Br2", "space_group": "Cm", "property": "spin–orbit splittings at the band edges", "method": {"name": "r²SCAN with spin–orbit coupling", "program": "dft", "known_error": "In our tests on 11 semiconductors with no atom heavier than tellurium, r²SCAN's split-off energies were typically 5% under the measured ones (in Carrier and Wei, arXiv:cond-mat/0403409), while its gaps are usually too narrow, and its spin splittings have had only one test against measurement (Sakano et al., arXiv:1205.3005)."}, "notes": ["The bands, and so the gap, were made self-consistent with spin–orbit coupling, with no atom moved.", "Coordinates of k are in the reciprocal axes of the conventional cell.", "The remaining notes are on the crystal's structure and ground state.", "The gap in r²SCAN is typically 20 to 30% too narrow, by our tests.", "With spin–orbit coupling a gap in r²SCAN is usually too narrow, so it needn't be nearer the real one than the gap without."], "structure": {"cell": {"a": 12.333, "b": 3.977, "c": 7.839, "beta": 122.19}, "sites": [["Sr", "2a", 0, 0, 0], ["Pb", "2a", 0.3858, 0, 0.5397], ["Cd", "2a", 0.1883, 0, 0.7487], ["O", "2a", 0.0013, 0, 0.6858], ["O", "2a", 0.3778, 0, 0.8226], ["Br", "2a", 0.6084, 0, 0.3999], ["Br", "2a", 0.7472, 0, 0.0646]], "relaxed_in": "r²SCAN", "starting_structure": "a calculated one from the Open Quantum Materials Database"}, "values": {"r²SCAN_gap_without_the_coupling_eV": 3.26, "r²SCAN_gap_with_the_coupling_eV": 3.0, "valence_top_at": "near k = (0.99, 0.01, 0.01)", "conduction_bottom_at": "near k = (1, 0, −0.27)", "valence_spin_splitting_meV": 3, "valence_spin_splitting_coefficient_α_eV_Å": 0.08, "conduction_spin_splitting_meV": 120}, "ground_state": {"method": "r²SCAN", "program": "dft", "energy_above_hull_meV_per_atom": 0, "magnetic_order": "none"}, "notes_on_the_results": {"notes": ["Without the coupling, neither edge is a threefold level that lies clear of the other bands, so no split-off energy is given.", "Spins at the valence edge: the band's two branches lie 3.5 meV apart. The edge lies 0.025 Å⁻¹ from the zone-boundary point k = (1, 0, 0), where time reversal makes them meet, and under 1 meV higher than the band there. Near that point they part by 2αk, with a linear coefficient α of 0.08 eV Å along [1 0 −2], 0.07 along [0 1 0], and next to nothing at right angles to both. The spins mix Rashba's pattern with Dresselhaus's. Their component along any one axis makes up at most 60% of their squared length, with each direction of k weighted by its splitting squared. Rashba's pattern makes up 55% of the spins' squared length, with the same weights.", "Spins at the conduction edge: the band's two branches lie 125 meV apart, with their spins along [0 1 0]. The edge is a valley away from the k-points at which time reversal makes them meet, so it has no linear coefficient. Of such points the band comes nearest to the edge at the zone-boundary point k = (1, 0, −0.5), 78 meV higher, near which its branches part by 2αk, with α of 0.60 eV Å roughly across [3 0 2] and next to nothing along it."]}, "run_times": {"this_property": ["r²SCAN+SOC single point with band energies (7 atoms, 60 k-points, with a search for the band edges over many further k-points): 10 s on 16 vCPUs (AMD EPYC)."]}}